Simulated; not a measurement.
{"formula": "Mg5Rh6Zn", "space_group": "Immm", "property": "plasma frequency and Fermi velocity", "method": {"name": "r²SCAN", "program": "The DFT code and BoltzTraP2 26.3.1", "known_error": "In our tests on 28 metals, its plasma frequencies missed the measured ones by 13% in the median and were mostly too high, most of all in the magnets Fe and FeSn, at 1.7 and 2.6 times the measured."}, "notes": ["BoltzTraP2 interpolated the bands from 4063 irreducible k-points. The sums over the Fermi surface are at 300 K, without spin–orbit coupling. The plasma frequency is Drude's, unscreened. All electrons are taken to have one mean free path λ, which isn't calculated. Correlations that make electrons heavier are left out."], "values": {"plasma_frequency_eV": 6.26, "rms_fermi_velocity_1e5_m_per_s": 6.89, "resistivity_times_mean_free_path_1e-16_ohm_m2": 8.9, "lowest_plasma_frequency_eV": 6.0, "highest_plasma_frequency_eV": 6.38, "resistivity_times_mean_free_path_along_best_axis_1e-16_ohm_m2": 8.48, "resistivity_times_mean_free_path_along_worst_axis_1e-16_ohm_m2": 9.68}, "structure": {"cell": {"a": 4.344, "b": 6.14, "c": 13.027}, "sites": [["Mg", "2a", 0, 0, 0], ["Mg", "4i", 0, 0, 0.3304], ["Mg", "4j", 0.5, 0, 0.1653], ["Rh", "4h", 0, 0.2397, 0.5], ["Rh", "8l", 0, 0.2549, 0.1638], ["Zn", "2d", 0.5, 0, 0.5]], "relaxed_in": "r²SCAN", "starting_structure": "a calculated one from the Alexandria database"}, "ground_state": {"method": "r²SCAN", "program": "dft", "energy_above_hull_meV_per_atom": 0, "magnetic_order": "none"}, "notes_on_the_results": {"notes": ["The plasma frequency is 6.38 eV along a, 6.38 along b and 6.00 along c, with a root mean square of 6.26. On their own k-mesh, these sums have 0.46 states per eV and atom at the Fermi level.", "The resistivity times λ is 8.48 × 10⁻¹⁶ Ω m² along a, 8.65 along b and 9.68 along c, with a harmonic mean of 8.90."]}, "run_times": {"this_property": ["r²SCAN single point with band energies, 13 runs (12 atoms, 243 k-points): from 7 s (bands at 77 k-points) to 62 s (bands at 320 k-points) on 16 vCPUs, summing to 5.0 min.", "BoltzTraP2, band interpolation and Boltzmann transport, 4 runs (12 atoms, 10 bands): from 10 s (77 irreducible k-points) to 20 s (1,331 irreducible k-points) on 4 vCPUs (AMD EPYC), summing to 51 s.", "BoltzTraP2, band interpolation and Boltzmann transport (12 atoms, 10 bands, 4,063 irreducible k-points): 80 s on 32 vCPUs (AMD EPYC).", "Together these used 2.1 vCPU-hours."]}}